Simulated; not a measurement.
{"formula": "YRhSb", "space_group": "P-62m", "property": "orbital make-up of the electronic states", "method": {"name": "r²SCAN, with Löwdin's projections of the states", "program": "our DFT code", "known_error": "In our tests on 61 crystals, our DFT code and VASP agreed within 0.05 eV on a centre and 1 point on a share nine times in ten, but another choice of orbitals often changes a share by 10 to 60% of itself, and typically moves a centre by 0.1 eV, or by 0.3 for an early metal's d and 0.7 for a metal's p."}, "notes": ["Our DFT code projects the states on free atoms' orbitals, made orthogonal by Löwdin's method, and our own script averages over energy, so counts and shares are approximate.", "A shell's centre is the mean energy of the middle 80% of its filled states, over all its element's atoms, and its marks are the means around their 10% and 90% points. Its count includes its share of the bonds, so a formally empty shell has one too.", "Energies are from the Fermi level, and states are counted down to −12 eV, or −17 for Y 4d, Sb 5s and Sb 5p. A shell may have gaps between its marks, so its centre is a mean and needn't be a level. Weight in a distant band can pull a mark far out, and the centre too.", "Densities of states are of both spins, and are converged to about 5%, except beside narrow peaks and in dips. Those at the Fermi level are averaged over about 0.1 eV, so beside a steep edge they take in its tail.", "The rest of the states lies in shells that aren't named, such as most elements' outer s, or in no orbital, as between the atoms. Most metals' empty p shells aren't projected on, so their neighbours' counts and shares take in part of that weight.", "The d shell of Y is wide enough to take in part of the neighbours' states, so its weight in the filled states and at the Fermi level can be too high.", "These states are calculated without spin–orbit coupling, which would split Sb 5p."], "caution": "The crystal's structure or ground state is in some doubt; see the notes after the results.", "values": {"filled_shells": {"Y 4d": {"electrons_per_atom": 2.1, "centre_eV": -2.85, "lower_mark_eV": null, "upper_mark_eV": -0.7}, "Rh 4d": {"electrons_per_atom": 8.5, "centre_eV": -2.64, "lower_mark_eV": -4.4, "upper_mark_eV": -1.3}, "Sb 5s": {"electrons_per_atom": 1.5, "centre_eV": -10.38, "lower_mark_eV": -11.5, "upper_mark_eV": -6.7}, "Sb 5p": {"electrons_per_atom": 3.5, "centre_eV": -3.81, "lower_mark_eV": -5.6, "upper_mark_eV": -1.2}}, "states_at_the_fermi_level_per_eV_per_atom": 0.54, "mean_states_per_eV_per_atom_in_ranges_from_the_fermi_level": {"−1.5 to 0 eV": 0.52, "−0.3 to 0 eV": 0.39, "0 to 0.3 eV": 0.48, "0 to 1.5 eV": 0.51}, "shares_at_the_fermi_level_percent": {"Rh 4d": 37, "Y 4d": 25, "Sb 5p": 19, "Sb 5s": 5, "the rest": 15}, "states_at_the_fermi_level_per_eV_per_atom_of_its_element": {"Y 4d": 0.4, "Rh 4d": 0.59, "Sb 5s": 0.08, "Sb 5p": 0.31}}, "structure": {"cell": {"a": 7.438, "c": 3.95}, "sites": [["Y", "3f", 0.3982, 0, 0], ["Rh", "1a", 0, 0, 0], ["Rh", "2d", "1/3", "2/3", 0.5], ["Sb", "3g", 0.7337, 0, 0.5]], "relaxed_in": "r²SCAN", "starting_structure": "a calculated one from the Open Quantum Materials Database"}, "ground_state": {"method": "r²SCAN", "program": "our DFT code", "energy_above_hull_meV_per_atom": 50, "magnetic_order": "none"}, "notes_on_the_results": {"notes": ["Part of Y 4d lies far down, among the s bands, which pull its lower mark down to −7.4 eV, so that isn't given as a value.", "Within 1.5 eV of the Fermi level the density of states, per eV and atom and averaged over about 0.1 eV, is highest (1.06) at the lower end of that range. Within 1.5 eV of the Fermi level it is lowest (0.29) at −0.35 eV.", "The remaining notes are on the crystal's structure and ground state.", "The crystal lies 50 meV per atom above another structure of this formula, one built by analogy with a form of TbRhSb, in space group Pnma."]}, "run_times": {"this_property": ["Our DFT code, r²SCAN single point with density of states (9 atoms, 324 k-points, 1,700-point k-mesh for the density of states): 27 s on 16 vCPUs (AMD EPYC)."]}}